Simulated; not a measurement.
{"formula": "Rb4Ag2SbAs", "space_group": "Amm2", "property": "electric field gradients and quadrupole couplings", "method": {"name": "r²SCAN+rVV10", "program": "dft", "known_error": "In our tests on 74 crystals, 83 quadrupole couplings of various elements lay typically 10% from the measured ones, and within 25% four times in five, though small ones can be far off."}, "notes": ["The gradients are for atoms at rest. Vzz is the tensor's principal value of largest size. A coupling is the size of eQVzz/h, for the isotope's tabulated quadrupole moment Q (Stone, IAEA, INDC(NDS)-0833, 2021). A site's number counts its element's sites in the structure's order.", "Spin–orbit coupling is left out, which can move the gradients at and beside Sb. In our tests it moved some heavy elements' by next to nothing, and Bi's in Bi₂Se₃ by over half.", "The remaining notes are on the crystal's structure and ground state.", "The gap in r²SCAN+rVV10 is typically 20 to 30% too narrow, by our tests."], "caution": "Some of these results are doubtful; see the notes after them.", "values": {"sites": {"Rb1": {"Vzz_1e21_V_per_m2": -2.11, "asymmetry": 0.29, "isotope": "87Rb", "quadrupole_coupling_size_MHz": 6.82, "highest_NQR_line_MHz": 3.46}, "Rb2": {"Vzz_1e21_V_per_m2": -3.17, "asymmetry": 0.02, "isotope": "87Rb", "quadrupole_coupling_size_MHz": 10.2, "highest_NQR_line_MHz": 5.11}, "Ag": {"Vzz_1e21_V_per_m2": -20.0, "asymmetry": 0.09}, "Sb": {"Vzz_1e21_V_per_m2": -9.8, "asymmetry": 0.44, "isotope": "121Sb", "quadrupole_coupling_size_MHz": 129, "highest_NQR_line_MHz": 37.3}, "As": {"Vzz_1e21_V_per_m2": -6.19, "asymmetry": 0.93, "Vzz_axis": "along b", "isotope": "75As", "quadrupole_coupling_size_MHz": 46.6, "highest_NQR_line_MHz": 26.5}}}, "structure": {"cell": {"a": 6.325, "b": 10.658, "c": 8.195}, "sites": [["Rb", "4d", 0, 0.165, 0], ["Rb", "4e", 0.5, 0.1752, 0.2927], ["Ag", "4c", 0.264, 0, 0.6634], ["Sb", "2a", 0, 0, 0.4063], ["As", "2b", 0.5, 0, 0.9136]], "relaxed_in": "r²SCAN+rVV10", "starting_structure": "a calculated one from the Open Quantum Materials Database"}, "ground_state": {"method": "r²SCAN+rVV10", "program": "dft", "energy_above_hull_meV_per_atom": 2, "magnetic_order": "none"}, "notes_on_the_results": {"notes": ["By Löwdin's projections, As's p orbital along the axis of Vzz holds 1.64 electrons, and the two across it 1.47 each on average. These counts move charge from anions to cations, so they compare only between sites with like neighbours, and to about 0.03 electron. In our tests an imbalance of under 0.2 electron followed the gradient poorly.", "Where the asymmetry is near 1, Vzz's sign and axis say little."]}, "run_times": {"this_property": ["r²SCAN+rVV10 single point with electric field gradients (8 atoms, 144 k-points): 59 s on 4 vCPUs (Intel Xeon).", "r²SCAN+rVV10 single point (8 atoms, 144 k-points): 79 s on 4 vCPUs (Intel Xeon).", "Together these used 9.2 vCPU-minutes."]}}